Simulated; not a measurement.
{"formula": "Sr2Mg4GaSn3", "space_group": "P-4m2", "property": "electric field gradients and quadrupole couplings", "method": {"name": "r²SCAN", "program": "dft", "known_error": "In our tests on 74 crystals, 83 quadrupole couplings of various elements lay typically 10% from the measured ones, and within 25% four times in five, though small ones can be far off."}, "notes": ["The gradients are for atoms at rest. Vzz is the tensor's principal value of largest size. A coupling is the size of eQVzz/h, for the isotope's tabulated quadrupole moment Q (Stone, IAEA, INDC(NDS)-0833, 2021). A site's number counts its element's sites in the structure's order.", "Spin–orbit coupling is left out, which can move the gradients at and beside Sn. In our tests it moved some heavy elements' by next to nothing, and Bi's in Bi₂Se₃ by over half."], "structure": {"cell": {"a": 4.702, "c": 12.209}, "sites": [["Sr", "2g", 0, 0.5, 0.2578], ["Mg", "1a", 0, 0, 0], ["Mg", "1b", 0.5, 0.5, 0], ["Mg", "2g", 0, 0.5, 0.6301], ["Ga", "1c", 0.5, 0.5, 0.5], ["Sn", "1d", 0, 0, 0.5], ["Sn", "2g", 0, 0.5, 0.8585]], "relaxed_in": "r²SCAN", "starting_structure": "a calculated one from the Alexandria database"}, "values": {"sites": {"Sr": {"Vzz_1e21_V_per_m2": 1.77, "asymmetry": 0.34, "isotope": "87Sr", "quadrupole_coupling_size_MHz": 13.0, "highest_NQR_line_MHz": 2.15}, "Mg1": {"Vzz_1e21_V_per_m2": -0.21, "asymmetry": 0.0, "isotope": "25Mg", "quadrupole_coupling_size_MHz": 0.996, "highest_NQR_line_MHz": 0.299}, "Mg2": {"Vzz_1e21_V_per_m2": -0.27, "asymmetry": 0.0, "isotope": "25Mg", "quadrupole_coupling_size_MHz": 1.3, "highest_NQR_line_MHz": 0.391}, "Mg3": {"Vzz_1e21_V_per_m2": -0.72, "asymmetry": 0.39, "isotope": "25Mg", "quadrupole_coupling_size_MHz": 3.49, "highest_NQR_line_MHz": 1.02}, "Ga": {"Vzz_1e21_V_per_m2": -10.6, "asymmetry": 0.0, "Vzz_axis": "along c", "isotope": "69Ga", "quadrupole_coupling_size_MHz": 43.8, "highest_NQR_line_MHz": 21.9}, "Sn1": {"Vzz_1e21_V_per_m2": -15.9, "asymmetry": 0.0}, "Sn2": {"Vzz_1e21_V_per_m2": -1.52, "asymmetry": 0.18}}}, "ground_state": {"method": "r²SCAN", "program": "dft", "energy_above_hull_meV_per_atom": 42, "magnetic_order": "none"}, "notes_on_the_results": {"notes": ["By Löwdin's projections, Ga's p orbital along the axis of Vzz holds 1.17 electrons, and the two across it 0.73 each on average. These counts move charge from anions to cations, so they compare only between sites with like neighbours, and to about 0.03 electron. In our tests such counts followed large changes of a gradient, but not always those of about 10%.", "At Sr, Mg1, Mg2, Mg3, Sn1 and Sn2, a coarser mesh of k-points may change the gradient by up to a quarter, or by 0.04 × 10²¹ V/m² where it is small."]}, "run_times": {"this_property": ["r²SCAN single point with electric field gradients, 2 runs (10 atoms): 19 s (726 k-points) and 23 s (1,568 k-points) on 16 vCPUs (AMD EPYC).", "r²SCAN single point (10 atoms, 324 k-points): 37 s on 4 vCPUs (AMD EPYC).", "Together these used 14 vCPU-minutes."]}}